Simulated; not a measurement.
{"formula": "Ba2GeO4", "space_group": "Pnma", "property": "elastic stiffness", "method": {"name": "r²SCAN, from the stresses under strains of about 1% with the atoms relaxed, at 0 K", "program": "dft", "known_error": "In our tests of r²SCAN on semiconductors and insulators without moments, the bulk modulus was typically 6% from the measured one (167 crystals), and the shear modulus 4%, mostly too high (57)."}, "notes": ["The constants are the independent ones, in Voigt's notation, with x along a and y in the plane of a and b.", "The first three moduli are a polycrystal's, as Hill's means of Reuss's and Voigt's bounds, and they give the sound speeds and the Debye temperature. The hydrostatic bulk modulus is a single crystal's, in the limit of zero pressure. The minimum conductivity is Cahill's estimate of what vibrations alone would carry in the same solid fully disordered, at high temperature, and isn't the crystal's.", "An elastically stable crystal can still have unstable vibrations.", "The remaining notes are on the crystal's structure and ground state.", "The gap in r²SCAN is typically 20 to 30% too narrow, by our tests."], "caution": "The crystal's structure or ground state is in some doubt; see the notes after the results.", "values": {"bulk_modulus_GPa": 63.1, "shear_modulus_GPa": 24.3, "young_modulus_GPa": 64.6, "poisson_ratio": 0.33, "elastically_stable": true, "elastic_constants_GPa": {"C11": 69.0, "C12": 53.3, "C13": 51.2, "C22": 99.1, "C23": 54.2, "C33": 93.6, "C44": 36.0, "C55": 34.1, "C66": 25.9}, "density_g_per_cm3": 4.95, "hydrostatic_bulk_modulus_GPa": 61.9, "bulk_modulus_bounds_GPa": [61.9, 64.3], "shear_modulus_bounds_GPa": [22.5, 26.1], "universal_anisotropy_index": 0.82, "bulk_over_shear_modulus": 2.6, "young_moduli_along_x_y_z_GPa": [32.7, 54.1, 51.9], "linear_compressibilities_along_x_y_z_per_TPa": [9.35, 2.95, 3.86], "longitudinal_sound_speed_km_per_s": 4.4, "transverse_sound_speed_km_per_s": 2.22, "mean_sound_speed_km_per_s": 2.49, "debye_temperature_K": 274, "minimum_lattice_thermal_conductivity_W_per_m_K": 0.67}, "measured": ["Measured: density 5.71 g/cm³ (orthorhombic)."], "structure": {"cell": {"a": 12.64, "b": 7.823, "c": 5.587}, "sites": [["Ba", "4a", 0, 0, 0], ["Ba", "4c", 0.2154, 0.25, 0.4849], ["Ge", "4c", 0.3997, 0.25, 0.9343], ["O", "4c", 0.0299, 0.25, 0.6899], ["O", "4c", 0.4065, 0.25, 0.2483], ["O", "8d", 0.1647, 0.5687, 0.311]], "relaxed_in": "r²SCAN", "starting_structure": "a calculated one from the Materials Project"}, "ground_state": {"method": "r²SCAN", "program": "dft", "energy_above_hull_meV_per_atom": 72, "magnetic_order": "none"}, "notes_on_the_results": {"notes": ["The remaining notes are on the crystal's structure and ground state.", "The crystal lies 72 meV per atom above another structure of this formula, one from the Materials Project in space group P2_1/c."]}, "run_times": {"this_property": ["r²SCAN relaxation in a fixed cell for the elastic constants, 7 runs (28 atoms, 36 k-points): from 9 s (3 steps) to 40 s (5 steps) on 16 vCPUs, summing to 2.4 min."]}}